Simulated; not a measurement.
{"formula": "C9H15N9OZn", "space_group": "Cc", "property": "refractive index and optical absorption", "method": {"name": "r²SCAN+rVV10 by independent particles, moved to HSE06's gap, without excitons, local fields, phonons or spin–orbit coupling", "program": "dft", "known_error": "In our tests on 54 crystals with direct gaps over 1.2 eV, it missed the refractive index measured below the gap by 3% on average, while Abbe numbers were about a quarter too high, and absorption near the edge was often only half the measured."}, "notes": ["The remaining notes are on the crystal's structure and ground state.", "The gap in r²SCAN+rVV10 is typically 20 to 30% too narrow, by our tests."], "caution": "The crystal's structure or ground state is in some doubt; see the notes after the results.", "values": {"refractive_index_at_long_wavelengths": 1.64, "electronic_permittivity": 2.68, "refractive_index_at_589_nm": 1.66, "refractive_index_at_589_nm_by_polarisation": {"at 28° from c": 1.6, "at 60° from a": 1.67, "along b": 1.69}, "birefringence_at_long_wavelengths": 0.085, "birefringence_at_589_nm": 0.089, "abbe_number": 49, "onset_of_direct_absorption_at_1_per_μm_eV": 6.01, "onset_above_band_gap_eV": 0.03, "onset_of_direct_absorption_at_10_per_μm_eV": 6.63, "direct_absorption_at_589_nm_per_μm": 0, "efficiency_of_an_ideal_solar_cell_0.5_μm_thick_by_direct_absorption_percent": 0.0}, "structure": {"cell": {"a": 12.701, "b": 13.66, "c": 8.909, "beta": 122.56}, "sites": [["Zn", "4a", 0.0025, 0.1564, -0.0064], ["C", "4a", 0.024, 0.4149, 0.5706], ["C", "4a", 0.1018, 0.2632, 0.7475], ["C", "4a", 0.2085, 0.3196, 0.6156], ["C", "4a", 0.2099, 0.1932, 0.8104], ["C", "4a", 0.2657, 0.2183, 0.2766], ["C", "4a", 0.2884, 0.2362, 0.7422], ["C", "4a", 0.3217, 0.1194, 0.3234], ["C", "4a", 0.3634, 0.4337, 0.0486], ["C", "4a", 0.4618, 0.4892, 0.204], ["O", "4a", 0.0168, 0.2566, 0.7761], ["N", "4a", 0.005, 0.0775, 0.1989], ["N", "4a", 0.0197, 0.0397, 0.8737], ["N", "4a", 0.0897, 0.1027, 0.3693], ["N", "4a", 0.0986, 0.033, 0.4734], ["N", "4a", 0.111, 0.3348, 0.6519], ["N", "4a", 0.1338, 0.3376, 0.1589], ["N", "4a", 0.1462, 0.2396, 0.1576], ["N", "4a", 0.2411, 0.3749, 0.2735], ["N", "4a", 0.3259, 0.302, 0.3492], ["H", "4a", 0.0729, 0.4848, 0.6171], ["H", "4a", 0.1654, 0.299, 0.4759], ["H", "4a", 0.1727, 0.1208, 0.7549], ["H", "4a", 0.261, 0.3872, 0.6386], ["H", "4a", 0.2609, 0.1872, 0.9554], ["H", "4a", 0.2648, 0.0676, 0.2164], ["H", "4a", 0.271, 0.4568, 0.0159], ["H", "4a", 0.3082, 0.1817, 0.6714], ["H", "4a", 0.3681, 0.448, 0.9322], ["H", "4a", 0.3261, 0.0934, 0.4427], ["H", "4a", 0.3774, 0.2645, 0.8517], ["H", "4a", 0.4164, 0.1221, 0.3516], ["H", "4a", 0.374, 0.3559, 0.0792], ["H", "4a", 0.4547, 0.091, 0.1064], ["H", "4a", 0.477, 0.0881, 0.9255]], "relaxed_in": "r²SCAN+rVV10", "starting_structure": "a measured one from the Crystallography Open Database"}, "ground_state": {"method": "r²SCAN+rVV10", "program": "dft", "energy_above_hull_meV_per_atom": 192, "magnetic_order": "none"}, "notes_on_the_results": {"notes": ["Every transition is moved up by 1.20 eV, which makes the least direct gap 5.97 eV, as in HSE06. That is also its band gap.", "The transition across r²SCAN+rVV10's least direct gap, at Γ, is weak: its Kane energy 2|p|²/m is 0.03 eV, as a mean over polarisations. That is summed over the 2 transitions within about 0.03 eV of the lowest. The first transition at that point whose mean Kane energy is 1 eV or more lies 0.88 eV higher.", "Some polarisation reaches 1 per μm at 5.98 eV, and at 6.59 eV all of them do, a spread of 0.61 eV. The first polarisation lies at 26° from c and the last nearly perpendicular to the bc plane, 59° apart. In between, the strongest absorption falls back to 1.0 per μm, at 6.28 eV.", "Up to 13 eV, the mean ε₂, smoothed, has peaks of 2.5 at 7.3 eV and 3.1 at 7.9 eV.", "The onsets share the error of HSE06's gap. In our tests on crystals other than halides to which it gave 4 to 6 eV, HSE06 missed 14 measured band gaps by 0.4 eV on average, nearly always too narrow, and 28 edges of absorption by as much, either way.", "The remaining notes are on the crystal's structure and ground state.", "Its volume ends 5% smaller than in the measured structure from which it began."]}, "run_times": {"this_property": ["HSE06 single point with band energies (70 atoms, 12 k-points, bands at 3 k-points): 72 s on 32 vCPUs (AMD EPYC).", "r²SCAN+rVV10 single point with independent-particle optics, 2 runs (70 atoms, 36 k-points): 81 s (1 k-point for the optics, 111 empty bands) and 15 min (162 empty bands) on 16 vCPUs (AMD EPYC).", "Together these used 4.9 vCPU-hours."]}}